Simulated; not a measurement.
{"formula": "CsNa2SbCl6", "space_group": "R3", "property": "relaxed structure and formation energy", "method": {"name": "r²SCAN+rVV10", "program": "dft"}, "notes": ["A learned potential took the relaxation's first steps, and DFT finished it. No distortion of lower symmetry was looked for, except any that an order of spins or orbitals brings, so the crystal may be unstable against one.", "The values with spin–orbit coupling rest on a further run, with no atom moved. All the others leave it out.", "The hull is built from a list of measured and predicted phases of these elements, in the same method. Most of those were relaxed by a learned potential and then loosely by DFT, which in a few left the potential's cell as it was.", "A label such as Na1 counts that element's sites, in the structure's order.", "The formation energy is relative to bcc Cs, bcc Na, rhombohedral Sb and Cl₂ molecules.", "Our list of phases has no other structure of this formula, so none was compared.", "The gap of a halide in r²SCAN+rVV10 is typically 25 to 35% too narrow, by our tests.", "With spin–orbit coupling a gap in r²SCAN+rVV10 is usually too narrow, so it needn't be nearer the real one than the gap without."], "structure": {"cell": {"a": 7.203, "c": 19.194}, "sites": [["Cs", "3a", 0, 0, 0], ["Na", "3a", 0, 0, 0.216], ["Na", "3a", 0, 0, 0.7435], ["Sb", "3a", 0, 0, 0.5476], ["Cl", "9b", -0.0078, 0.3301, 0.1452], ["Cl", "9b", 0.1326, 0.7784, 0.3022]], "relaxed_in": "r²SCAN+rVV10", "before_relaxation": {"source": "a calculated one from the Alexandria database", "space_group": "R3", "cell": {"a": 7.378, "c": 19.941}, "sites": [["Cs", "3a", 0, 0, 0], ["Na", "3a", 0, 0, 0.2077], ["Na", "3a", 0, 0, 0.7357], ["Sb", "3a", 0, 0, 0.5376], ["Cl", "9b", 0.0026, 0.3389, 0.1355], ["Cl", "9b", 0.1228, 0.7624, 0.2891]]}}, "values": {"formation_energy_eV_per_atom": -1.752, "energy_above_hull_meV_per_atom": 55, "cohesive_energy_eV_per_atom": 3.12, "band_gap_eV": 3.86, "gap_is_direct": false, "least_direct_gap_eV": 3.96, "density_g_per_cm3": 2.97, "volume_Å3_per_atom": 28.75, "magnetic_order": "none", "formation_energy_with_spin_orbit_eV_per_atom": -1.748, "band_gap_with_spin_orbit_eV": 3.64, "least_direct_gap_with_spin_orbit_eV": 3.69, "dimensions_of_bonding": 3, "is_polar": true, "nearest_neighbours_Å": {"Sb–Cl": 2.6, "Na–Cl": 2.7, "Cs–Cl": 3.34}, "neighbours": {"Cs": "12 Cl at 3.34 to 4.31 Å and 1 Na at 4.15 Å", "Na1": "6 Cl (3 at 2.76 and 3 at 2.78 Å) [NaCl₆ octahedron, angles 76 to 100°]", "Na2": "6 Cl (3 at 2.70 and 3 at 2.86 Å) [NaCl₆ octahedron, angles 73 to 104°]", "Sb": "6 Cl (3 at 2.60 and 3 at 2.78 Å) [SbCl₆ octahedron, angles 78 to 101°]", "Cl1": "2 Na at 2.70 and 2.76 Å, 1 Sb at 2.78 Å and 2 Cs at 3.68 and 4.31 Å", "Cl2": "1 Sb at 2.60 Å, 2 Na at 2.78 and 2.86 Å and 2 Cs at 3.34 and 3.97 Å"}, "shortest_distances_of_other_pairs_Å": {"Na–Sb": 3.76}, "lowest_mixture_of_other_formulas": [{"formula": "Cs3Sb2Cl9", "space_group": "P-3m1", "share_of_atoms": 0.42, "formation_energy_eV_per_atom": -1.716, "structure_is_from": "the Materials Project"}, {"formula": "NaCl", "space_group": "Fm-3m", "share_of_atoms": 0.4, "formation_energy_eV_per_atom": -2.147, "structure_is_from": "the Materials Project"}, {"formula": "CsSb4Cl13", "space_group": "I-4", "share_of_atoms": 0.18, "formation_energy_eV_per_atom": -1.262, "structure_is_by_analogy": true}], "energy_above_that_mixture_meV_per_atom": 55}, "notes_on_the_results": {"notes": ["Through its 6 Cl, Na1 shares edges with 3 Sb, and corners with 6 Na (Na–Cl–Na 130 to 164°). Through its 6 Cl, Na2 shares a face with 1 Sb, and corners with 6 Na (Na–Cl–Na 130 to 164°) and 3 Sb. Through its 6 Cl, Sb shares a face with 1 Na, edges with 3 Na, and corners with 3 Na. That count leaves out Cs.", "No moments survive from a start with parallel spins.", "The band gap is indirect, from a point near k = (0.36, −0.34, 0.13) to the zone-boundary point k = (0, 0, 1.5). The least direct gap lies at a point near k = (0.43, −0.33, 0.28). Here k is in the reciprocal axes of the conventional cell."], "on_the_method": {"known_error": "On compounds with a large volume per atom in our tests, it missed measured formation enthalpies by 0.06 eV per atom and volumes by 1.7% on average. Its competing phases and elements may have used any of our builds. Put on one zero, their energies agreed within 0.13 meV per atom in nine of ten, but about one magnetic run in fifty ended in another state."}}, "run_times": {"relaxation_and_ground_state": ["The learned potential PET-MAD, first guess at the structure, which DFT may not use (10 atoms): 10 s on 4 vCPUs (Intel Xeon).", "r²SCAN+rVV10 single point, 3 runs (10 atoms): from 7 s (25 k-points) to 19 s (50 k-points, spin-polarised) on 4 vCPUs (Intel Xeon), summing to 40 s.", "r²SCAN+rVV10 relaxation (10 atoms, 50 k-points, 8 steps): 15 s on 16 vCPUs (Intel Xeon).", "r²SCAN+rVV10 single point with band energies (10 atoms, 50 k-points, bands at 42 k-points): 7 s on 16 vCPUs (Intel Xeon).", "r²SCAN+rVV10 single point with band energies, 2 runs (10 atoms, 50 k-points): 13 s (bands at 15 k-points) and 16 s (bands at 33 k-points) on 4 vCPUs (Intel Xeon).", "r²SCAN+rVV10+SOC single point with band energies, 2 runs (10 atoms, 25 k-points): 7 s (bands at 11 k-points) and 16 s (with a search for the band edges over many further k-points) on 16 vCPUs (Intel Xeon).", "Together these used 17 vCPU-minutes."]}}